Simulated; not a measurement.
{"material": "amorphous HfSnO₄ on GaN", "family": "amorphous insulators on GaN and silicon carbide", "design": {"channel": "GaN", "host": "Hf", "guest": "Sn", "share": 0.5, "nitrogen": 0}, "what": "one periodic stack of amorphous HfSnO₄ and GaN(0001), with two interfaces", "formula": "Ga120Hf18Sn18H18N120O81", "method": "Quenched from the melt with the learned potential PET-MAD, and partly relaxed in r²SCAN with the channel's inner planes held. The barriers use this stack's line-up, HSE06 edges for the channel, and dielectric-dependent PBE0 edges for the vibrating glass. The channel is two mirrored halves, whose backs are capped with hydrogen and face each other across a gap.", "check_against_measurements": {"summary": "Barriers for holes were compared with 18 photoemission values from three groups, mostly of simple oxides on GaN. A change of insulator within one group's values was 0.63 eV off, against 1.03 eV for predicting no change, but among the metal oxides alone it was hardly better than predicting no change. Barriers for electrons failed the same check (1.6 eV off, no better than no change), and oxynitrides, the interface's own dipole and the other properties are unchecked.", "properties": {"barrier for holes": {"bar": "missed, with an error in a change of 0.63 eV, where 0.5 was allowed and predicting no change gives 1.03", "least_change_taken_as_resolved": "0.65 eV"}}, "failed": {"barrier for electrons": "an error in a change of 1.63 eV, against a bar of 0.50 and 1.60 for predicting no change"}}, "known_limit": "Against 12 measured cases on GaN and SiC, ten of this method's conduction edges were within about 0.8 eV, as often high as low. MgO's was about 3 eV too low, and that of an oxide of Al and Ti 1.5 eV too high. So a change in the barrier for electrons between insulators was no better than predicting none.", "caveats": ["By our own rule, a cell is partly crystallised if its cations' strongest Bragg peak is over half a perfect crystal's. Glassy ones have 0.15 to 0.4 of it, and some lie between.", "The hybrid's gaps of these glasses can miss those of real films by about 2 eV either way. Silica's is 9.9 eV against a measured 8.9 (Afanas'ev and Stesmans, 2000), and MgO's barriers on GaN are 2.3 eV for holes and 0.1 for electrons, against a measured 1.2 and 2.8 (Supardan and colleagues, 2019)."], "against_photoemission": "This very pair wasn't compared. In the check's HfO₂ on GaN, the barrier for holes is 0.31 eV above the median of 2 series of measurements (whose values span 1.3 eV). This design may miss by another amount.", "quench_ps": 13.8, "partly_crystallised": false, "strongest_bragg_peak_of_the_cations": 0.299, "barriers_ev": {"electrons": 0.072, "holes": 1.114}, "r2scan_gap_at_one_k_point_ev": 2.352, "largest_force_left_ev_angstrom": 0.111, "structure_from_learned_potential": {"lattice_angstrom": [[9.567, 5.524, 0.0], [-9.567, 5.524, 0.0], [0.0, 0.0, 45.066]], "sites_fractional": [["Ga", 0.9948, 0.4957, 0.6248], ["Ga", 0.1664, 0.8418, 0.6244], ["Ga", 0.9889, 0.9903, 0.6223], ["Ga", 0.1618, 0.3224, 0.6263], ["Ga", 0.3275, 0.6665, 0.6238], ["Ga", 0.3389, 0.1685, 0.6223], ["Ga", 0.4957, 0.5025, 0.6206], ["Ga", 0.663, 0.8279, 0.6225], ["Ga", 0.4967, 0.9937, 0.6187], ["Ga", 0.664, 0.3355, 0.6201], ["Ga", 0.834, 0.6629, 0.6216], ["Ga", 0.8322, 0.1646, 0.6247], ["N", 0.1614, 0.6686, 0.6105], ["N", 0.3338, 0.0021, 0.607], ["N", 0.1636, 0.1573, 0.6094], ["N", 0.3231, 0.4962, 0.6094], ["N", 0.4973, 0.8263, 0.6074], ["N", 0.498, 0.3362, 0.6075], ["N", 0.6671, 0.664, 0.6074], ["N", 0.828, 0.9971, 0.6086], ["N", 0.6653, 0.167, 0.6083], ["N", 0.8322, 0.4971, 0.6075], ["N", 0.9983, 0.8312, 0.6079], ["N", 0.9997, 0.3299, 0.61], ["Ga", 0.1657, 0.6671, 0.5664], ["Ga", 0.3325, 0.0002, 0.5645], ["Ga", 0.1662, 0.1657, 0.5658], ["Ga", 0.3306, 0.4991, 0.5657], ["Ga", 0.4996, 0.8314, 0.5645], ["Ga", 0.4994, 0.3334, 0.5644], ["Ga", 0.6672, 0.6665, 0.5647], ["Ga", 0.8327, 1.0, 0.5653], ["Ga", 0.6675, 0.167, 0.565], ["Ga", 0.8341, 0.5001, 0.5647], ["Ga", 0.0005, 0.8334, 0.565], ["Ga", 0.0004, 0.3329, 0.5664], ["N", 0.0, 0.5, 0.5508], ["N", 0.1667, 0.8333, 0.5508], ["N", 0.0, 0.0, 0.5508], ["N", 0.1667, 0.3333, 0.5508], ["N", 0.3333, 0.6667, 0.5508], ["N", 0.3333, 0.1667, 0.5508], ["N", 0.5, 0.5, 0.5508], ["N", 0.6667, 0.8333, 0.5508], ["N", 0.5, 0.0, 0.5508], ["N", 0.6667, 0.3333, 0.5508], ["N", 0.8333, 0.6667, 0.5508], ["N", 0.8333, 0.1667, 0.5508], ["Ga", 0.0, 0.5, 0.5073], ["Ga", 0.1667, 0.8333, 0.5073], ["Ga", 0.0, 0.0, 0.5073], ["Ga", 0.1667, 0.3333, 0.5073], ["Ga", 0.3333, 0.6667, 0.5073], ["Ga", 0.3333, 0.1667, 0.5073], ["Ga", 0.5, 0.5, 0.5073], ["Ga", 0.6667, 0.8333, 0.5073], ["Ga", 0.5, 0.0, 0.5073], ["Ga", 0.6667, 0.3333, 0.5073], ["Ga", 0.8333, 0.6667, 0.5073], ["Ga", 0.8333, 0.1667, 0.5073], ["N", 0.1667, 0.6667, 0.4931], ["N", 0.3333, 1.0, 0.4931], ["N", 0.1667, 0.1667, 0.4931], ["N", 0.3333, 0.5, 0.4931], ["N", 0.5, 0.8333, 0.4931], ["N", 0.5, 0.3333, 0.4931], ["N", 0.6667, 0.6667, 0.4931], ["N", 0.8333, 1.0, 0.4931], ["N", 0.6667, 0.1667, 0.4931], ["N", 0.8333, 0.5, 0.4931], ["N", 0.0, 0.8333, 0.4931], ["N", 1.0, 0.3333, 0.4931], ["Ga", 0.1667, 0.6667, 0.4497], ["Ga", 0.3333, 1.0, 0.4497], ["Ga", 0.1667, 0.1667, 0.4497], ["Ga", 0.3333, 0.5, 0.4497], ["Ga", 0.5, 0.8333, 0.4497], ["Ga", 0.5, 0.3333, 0.4497], ["Ga", 0.6667, 0.6667, 0.4497], ["Ga", 0.8333, 1.0, 0.4497], ["Ga", 0.6667, 0.1667, 0.4497], ["Ga", 0.8333, 0.5, 0.4497], ["Ga", 0.0, 0.8333, 0.4497], ["Ga", 1.0, 0.3333, 0.4497], ["N", 0.0, 0.5, 0.4355], ["N", 0.1667, 0.8333, 0.4355], ["N", 0.0, 0.0, 0.4355], ["N", 0.1667, 0.3333, 0.4355], ["N", 0.3333, 0.6667, 0.4355], ["N", 0.3333, 0.1667, 0.4355], ["N", 0.5, 0.5, 0.4355], ["N", 0.6667, 0.8333, 0.4355], ["N", 0.5, 0.0, 0.4355], ["N", 0.6667, 0.3333, 0.4355], ["N", 0.8333, 0.6667, 0.4355], ["N", 0.8333, 0.1667, 0.4355], ["Ga", 0.0, 0.5, 0.3921], ["Ga", 0.1667, 0.8333, 0.3921], ["Ga", 0.0, 0.0, 0.3921], ["Ga", 0.1667, 0.3333, 0.3921], ["Ga", 0.3333, 0.6667, 0.3921], ["Ga", 0.3333, 0.1667, 0.3921], ["Ga", 0.5, 0.5, 0.3921], ["Ga", 0.6667, 0.8333, 0.3921], ["Ga", 0.5, 0.0, 0.3921], ["Ga", 0.6667, 0.3333, 0.3921], ["Ga", 0.8333, 0.6667, 0.3921], ["Ga", 0.8333, 0.1667, 0.3921], ["N", 0.1667, 0.6667, 0.3779], ["N", 0.3333, 1.0, 0.3779], ["N", 0.1667, 0.1667, 0.3779], ["N", 0.3333, 0.5, 0.3779], ["N", 0.5, 0.8333, 0.3779], ["N", 0.5, 0.3333, 0.3779], ["N", 0.6667, 0.6667, 0.3779], ["N", 0.8333, 1.0, 0.3779], ["N", 0.6667, 0.1667, 0.3779], ["N", 0.8333, 0.5, 0.3779], ["N", 0.0, 0.8333, 0.3779], ["N", 1.0, 0.3333, 0.3779], ["H", 0.3333, 1.0, 0.3552], ["H", 0.1667, 0.1667, 0.3552], ["H", 0.3333, 0.5, 0.3552], ["H", 0.5, 0.8333, 0.3552], ["H", 0.6667, 0.6667, 0.3552], ["H", 0.6667, 0.1667, 0.3552], ["H", 0.8333, 0.5, 0.3552], ["H", 0.0, 0.8333, 0.3552], ["H", 1.0, 0.3333, 0.3552], ["Ga", 0.0009, 0.4969, 0.0014], ["Ga", 0.1675, 0.8307, 0.001], ["Ga", 0.0067, 0.007, 0.0033], ["Ga", 0.1724, 0.3365, 0.9994], ["Ga", 0.3328, 0.6659, 0.0011], ["Ga", 0.3383, 0.1681, 0.0001], ["Ga", 0.5041, 0.4997, 0.0011], ["Ga", 0.6723, 0.8393, 0.0014], ["Ga", 0.5021, 0.9959, 0.9957], ["Ga", 0.6698, 0.3334, 0.9997], ["Ga", 0.8388, 0.6729, 0.9998], ["Ga", 0.836, 0.1644, 0.9982], ["N", 0.1659, 0.6647, 0.0151], ["N", 0.3375, 0.9991, 0.0129], ["N", 0.1765, 0.173, 0.015], ["N", 0.3378, 0.5014, 0.0145], ["N", 0.4992, 0.8332, 0.0139], ["N", 0.5045, 0.3336, 0.0145], ["N", 0.669, 0.6691, 0.014], ["N", 0.84, 0.0055, 0.0161], ["N", 0.6672, 0.163, 0.0121], ["N", 0.8348, 0.5022, 0.0139], ["N", 0.0056, 0.8375, 0.0151], ["N", 0.0021, 0.3309, 0.0143], ["Ga", 0.1665, 0.6663, 0.058], ["Ga", 0.3347, 0.0, 0.0568], ["Ga", 0.1686, 0.1682, 0.0579], ["Ga", 0.3336, 0.4999, 0.0576], ["Ga", 0.4997, 0.8341, 0.0572], ["Ga", 0.5007, 0.3332, 0.0576], ["Ga", 0.6671, 0.6673, 0.0574], ["Ga", 0.8342, 0.0015, 0.0583], ["Ga", 0.6666, 0.1653, 0.0563], ["Ga", 0.8333, 0.5003, 0.0573], ["Ga", 0.0007, 0.8336, 0.058], ["Ga", 0.0, 0.3321, 0.0573], ["N", 0.0, 0.5, 0.0718], ["N", 0.1667, 0.8333, 0.0718], ["N", 0.0, 0.0, 0.0718], ["N", 0.1667, 0.3333, 0.0718], ["N", 0.3333, 0.6667, 0.0718], ["N", 0.3333, 0.1667, 0.0718], ["N", 0.5, 0.5, 0.0718], ["N", 0.6667, 0.8333, 0.0718], ["N", 0.5, 0.0, 0.0718], ["N", 0.6667, 0.3333, 0.0718], ["N", 0.8333, 0.6667, 0.0718], ["N", 0.8333, 0.1667, 0.0718], ["Ga", 0.0, 0.5, 0.1153], ["Ga", 0.1667, 0.8333, 0.1153], ["Ga", 0.0, 0.0, 0.1153], ["Ga", 0.1667, 0.3333, 0.1153], ["Ga", 0.3333, 0.6667, 0.1153], ["Ga", 0.3333, 0.1667, 0.1153], ["Ga", 0.5, 0.5, 0.1153], ["Ga", 0.6667, 0.8333, 0.1153], ["Ga", 0.5, 0.0, 0.1153], ["Ga", 0.6667, 0.3333, 0.1153], ["Ga", 0.8333, 0.6667, 0.1153], ["Ga", 0.8333, 0.1667, 0.1153], ["N", 0.1667, 0.6667, 0.1295], ["N", 0.3333, 1.0, 0.1295], ["N", 0.1667, 0.1667, 0.1295], ["N", 0.3333, 0.5, 0.1295], ["N", 0.5, 0.8333, 0.1295], ["N", 0.5, 0.3333, 0.1295], ["N", 0.6667, 0.6667, 0.1295], ["N", 0.8333, 1.0, 0.1295], ["N", 0.6667, 0.1667, 0.1295], ["N", 0.8333, 0.5, 0.1295], ["N", 0.0, 0.8333, 0.1295], ["N", 1.0, 0.3333, 0.1295], ["Ga", 0.1667, 0.6667, 0.1729], ["Ga", 0.3333, 1.0, 0.1729], ["Ga", 0.1667, 0.1667, 0.1729], ["Ga", 0.3333, 0.5, 0.1729], ["Ga", 0.5, 0.8333, 0.1729], ["Ga", 0.5, 0.3333, 0.1729], ["Ga", 0.6667, 0.6667, 0.1729], ["Ga", 0.8333, 1.0, 0.1729], ["Ga", 0.6667, 0.1667, 0.1729], ["Ga", 0.8333, 0.5, 0.1729], ["Ga", 0.0, 0.8333, 0.1729], ["Ga", 1.0, 0.3333, 0.1729], ["N", 0.0, 0.5, 0.1871], ["N", 0.1667, 0.8333, 0.1871], ["N", 0.0, 0.0, 0.1871], ["N", 0.1667, 0.3333, 0.1871], ["N", 0.3333, 0.6667, 0.1871], ["N", 0.3333, 0.1667, 0.1871], ["N", 0.5, 0.5, 0.1871], ["N", 0.6667, 0.8333, 0.1871], ["N", 0.5, 0.0, 0.1871], ["N", 0.6667, 0.3333, 0.1871], ["N", 0.8333, 0.6667, 0.1871], ["N", 0.8333, 0.1667, 0.1871], ["Ga", 0.0, 0.5, 0.2305], ["Ga", 0.1667, 0.8333, 0.2305], ["Ga", 0.0, 0.0, 0.2305], ["Ga", 0.1667, 0.3333, 0.2305], ["Ga", 0.3333, 0.6667, 0.2305], ["Ga", 0.3333, 0.1667, 0.2305], ["Ga", 0.5, 0.5, 0.2305], ["Ga", 0.6667, 0.8333, 0.2305], ["Ga", 0.5, 0.0, 0.2305], ["Ga", 0.6667, 0.3333, 0.2305], ["Ga", 0.8333, 0.6667, 0.2305], ["Ga", 0.8333, 0.1667, 0.2305], ["N", 0.1667, 0.6667, 0.2447], ["N", 0.3333, 1.0, 0.2447], ["N", 0.1667, 0.1667, 0.2447], ["N", 0.3333, 0.5, 0.2447], ["N", 0.5, 0.8333, 0.2447], ["N", 0.5, 0.3333, 0.2447], ["N", 0.6667, 0.6667, 0.2447], ["N", 0.8333, 1.0, 0.2447], ["N", 0.6667, 0.1667, 0.2447], ["N", 0.8333, 0.5, 0.2447], ["N", 0.0, 0.8333, 0.2447], ["N", 1.0, 0.3333, 0.2447], ["H", 0.3333, 1.0, 0.2674], ["H", 0.1667, 0.1667, 0.2674], ["H", 0.3333, 0.5, 0.2674], ["H", 0.5, 0.8333, 0.2674], ["H", 0.6667, 0.6667, 0.2674], ["H", 0.6667, 0.1667, 0.2674], ["H", 0.8333, 0.5, 0.2674], ["H", 0.0, 0.8333, 0.2674], ["H", 1.0, 0.3333, 0.2674], ["Sn", 0.206, 0.7671, 0.8628], ["O", 0.0143, 0.9925, 0.8608], ["O", 0.6916, 0.3992, 0.9045], ["O", 0.1471, 0.2689, 0.6653], ["Hf", 0.5689, 0.8578, 0.7506], ["Sn", 0.8416, 0.4932, 0.691], ["O", 0.692, 0.6201, 0.8647], ["O", 0.0231, 0.0377, 0.9629], ["Sn", 0.3317, 0.8634, 0.6887], ["O", 0.9642, 0.4667, 0.6644], ["O", 0.6969, 0.9137, 0.9651], ["O", 0.3338, 0.3528, 0.7831], ["O", 0.1679, 0.0866, 0.7218], ["O", 0.6471, 0.3344, 0.6625], ["Hf", 0.0267, 0.1969, 0.9334], ["O", 0.5391, 0.3186, 0.8479], ["O", 0.6944, 0.5438, 0.7043], ["O", 0.7382, 0.9024, 0.7762], ["O", 0.1889, 0.7915, 0.7192], ["Hf", 0.8403, 0.3491, 0.9296], ["O", 0.3659, 0.1678, 0.9588], ["O", 0.3078, 0.6425, 0.9605], ["O", 0.3345, 0.0104, 0.7643], ["O", 0.453, 0.4431, 0.9014], ["O", 0.4835, 0.6595, 0.7758], ["O", 0.1741, 0.5479, 0.7956], ["O", 0.7791, 0.0318, 0.8288], ["Hf", 0.8163, 0.7847, 0.6904], ["O", 0.489, 0.9839, 0.6592], ["Hf", 0.8208, 0.1116, 0.789], ["Sn", 0.3209, 0.9866, 0.9341], ["O", 0.4874, 0.9814, 0.953], ["O", 0.823, 0.2939, 0.8001], ["O", 0.4952, 0.481, 0.9596], ["Sn", 0.5148, 0.3392, 0.9333], ["O", 0.4821, 0.0493, 0.7112], ["O", 0.9657, 0.9601, 0.6648], ["Hf", 0.4009, 0.5625, 0.9312], ["O", 0.8489, 0.8118, 0.8244], ["O", 0.1064, 0.5491, 0.8574], ["O", 0.2712, 0.2708, 0.8489], ["O", 0.8049, 0.4096, 0.8515], ["O", 0.6611, 0.4011, 0.7646], ["Sn", 0.683, 0.7235, 0.7979], ["Hf", 0.2035, 0.0976, 0.876], ["Hf", 0.4888, 0.6751, 0.6906], ["O", 0.5894, 0.5095, 0.8103], ["O", 0.4245, 0.7798, 0.7176], ["Hf", 0.5531, 0.1838, 0.7473], ["O", 0.4564, 0.288, 0.729], ["O", 0.3413, 0.6958, 0.6649], ["O", 0.9621, 0.5557, 0.9107], ["O", 0.1475, 0.9816, 0.9158], ["O", 0.7923, 0.1381, 0.6641], ["O", 0.1982, 0.803, 0.816], ["Hf", 0.8117, 0.8554, 0.8692], ["O", 0.8563, 0.1987, 0.9566], ["Sn", 0.5826, 0.9224, 0.842], ["Sn", 0.1578, 0.105, 0.6796], ["Sn", 0.5008, 0.3843, 0.6895], ["O", 0.6708, 0.9145, 0.8801], ["Sn", 0.1511, 0.637, 0.9342], ["O", 0.0143, 0.8073, 0.7741], ["O", 0.8853, 0.5561, 0.8002], ["O", 0.9789, 0.3152, 0.9053], ["O", 0.7045, 0.6448, 0.7604], ["O", 0.534, 0.1874, 0.7941], ["O", 0.5758, 0.7351, 0.8323], ["O", 0.6571, 0.7895, 0.6625], ["O", 0.8566, 0.6634, 0.6622], ["Sn", 0.1469, 0.9169, 0.7406], ["Hf", 0.3671, 0.0077, 0.809], ["O", 0.5422, 0.0772, 0.8449], ["Sn", 0.0402, 0.8465, 0.8179], ["Hf", 0.4977, 0.4575, 0.7579], ["Sn", 0.8408, 0.5762, 0.8797], ["O", 0.8642, 0.7561, 0.9006], ["O", 0.1706, 0.818, 0.9594], ["Hf", 0.1575, 0.3932, 0.8724], ["O", 0.7132, 0.2883, 0.715], ["O", 0.2359, 0.5389, 0.9074], ["Hf", 0.4943, 0.4752, 0.8534], ["O", 0.9444, 0.5414, 0.7291], ["O", 0.2605, 0.806, 0.9068], ["O", 0.6742, 0.3393, 0.9584], ["O", 0.5378, 0.7476, 0.922], ["O", 0.4277, 0.1626, 0.9037], ["O", 0.8695, 0.9874, 0.9154], ["O", 0.3819, 0.7737, 0.8516], ["Sn", 0.1726, 0.2318, 0.808], ["O", 0.8509, 0.7057, 0.9604], ["O", 0.4674, 0.8792, 0.7989], ["Sn", 0.8652, 0.613, 0.757], ["Sn", 0.9524, 0.8718, 0.9359], ["O", 0.1796, 0.3377, 0.9587], ["Hf", 0.6826, 0.3761, 0.8099], ["Sn", 0.6066, 0.2234, 0.8761], ["O", 0.66, 0.0686, 0.7565], ["Sn", 0.3623, 0.6603, 0.8121], ["O", 0.6635, 0.8015, 0.7177], ["O", 0.9404, 0.8007, 0.7219], ["O", 0.1986, 0.9069, 0.6633], ["O", 0.999, 0.4885, 0.9604], ["O", 0.4786, 0.5098, 0.6612], ["O", 0.0062, 0.728, 0.8564], ["Hf", 0.0007, 0.4609, 0.8186], ["O", 0.4432, 0.5096, 0.718], ["O", 0.3612, 0.2008, 0.665], ["O", 0.6871, 0.1557, 0.9078], ["O", 0.0127, 0.1617, 0.7812], ["Hf", 0.6589, 0.9556, 0.9261], ["O", 0.3369, 0.5163, 0.8455], ["O", 0.1603, 0.2374, 0.8996], ["Hf", 0.6424, 0.1573, 0.6807], ["O", 0.1888, 0.0503, 0.8093], ["O", 0.2769, 0.9802, 0.8575], ["O", 0.0559, 0.3106, 0.8332]]}, "structure_after_r2scan": {"lattice_angstrom": [[9.567, 5.524, 0.0], [-9.567, 5.524, 0.0], [0.0, 0.0, 45.066]], "sites_fractional": [["Ga", 0.991, 0.4933, 0.6246], ["Ga", 0.1649, 0.831, 0.6243], ["Ga", 0.9925, 0.9914, 0.6223], ["Ga", 0.1608, 0.3292, 0.6243], ["Ga", 0.3287, 0.6646, 0.6233], ["Ga", 0.3321, 0.1658, 0.6231], ["Ga", 0.4958, 0.5001, 0.6203], ["Ga", 0.663, 0.8265, 0.6223], ["Ga", 0.4934, 0.9942, 0.6206], ["Ga", 0.6605, 0.3311, 0.621], ["Ga", 0.833, 0.6631, 0.6218], ["Ga", 0.8307, 0.162, 0.624], ["N", 0.1602, 0.6609, 0.6096], ["N", 0.3297, 0.0001, 0.6081], ["N", 0.1618, 0.1611, 0.6097], ["N", 0.3257, 0.4968, 0.6087], ["N", 0.4977, 0.8291, 0.6081], ["N", 0.4945, 0.3315, 0.6079], ["N", 0.6662, 0.6626, 0.6072], ["N", 0.8293, 0.9953, 0.6087], ["N", 0.6633, 0.1643, 0.6086], ["N", 0.828, 0.4954, 0.6079], ["N", 0.9995, 0.8308, 0.6083], ["N", 0.9955, 0.329, 0.6093], ["Ga", 0.1655, 0.6657, 0.566], ["Ga", 0.3323, 0.0001, 0.565], ["Ga", 0.1661, 0.1661, 0.5657], ["Ga", 0.3314, 0.4997, 0.5653], ["Ga", 0.4998, 0.8324, 0.5649], ["Ga", 0.4991, 0.3328, 0.5646], ["Ga", 0.6673, 0.6665, 0.5646], ["Ga", 0.8328, 0.9997, 0.5653], ["Ga", 0.6668, 0.1664, 0.5652], ["Ga", 0.8333, 0.4998, 0.5649], ["Ga", 0.0006, 0.8333, 0.5651], ["Ga", 0.9995, 0.3331, 0.5659], ["N", 0.0, 0.5, 0.5508], ["N", 0.1667, 0.8333, 0.5508], ["N", 0.0, 0.0, 0.5508], ["N", 0.1667, 0.3333, 0.5508], ["N", 0.3333, 0.6667, 0.5508], ["N", 0.3333, 0.1667, 0.5508], ["N", 0.5, 0.5, 0.5508], ["N", 0.6667, 0.8333, 0.5508], ["N", 0.5, 0.0, 0.5508], ["N", 0.6667, 0.3333, 0.5508], ["N", 0.8333, 0.6667, 0.5508], ["N", 0.8333, 0.1667, 0.5508], ["Ga", 0.0, 0.5, 0.5073], ["Ga", 0.1667, 0.8333, 0.5073], ["Ga", 0.0, 0.0, 0.5073], ["Ga", 0.1667, 0.3333, 0.5073], ["Ga", 0.3333, 0.6667, 0.5073], ["Ga", 0.3333, 0.1667, 0.5073], ["Ga", 0.5, 0.5, 0.5073], ["Ga", 0.6667, 0.8333, 0.5073], ["Ga", 0.5, 0.0, 0.5073], ["Ga", 0.6667, 0.3333, 0.5073], ["Ga", 0.8333, 0.6667, 0.5073], ["Ga", 0.8333, 0.1667, 0.5073], ["N", 0.1667, 0.6667, 0.4931], ["N", 0.3333, 1.0, 0.4931], ["N", 0.1667, 0.1667, 0.4931], ["N", 0.3333, 0.5, 0.4931], ["N", 0.5, 0.8333, 0.4931], ["N", 0.5, 0.3333, 0.4931], ["N", 0.6667, 0.6667, 0.4931], ["N", 0.8333, 1.0, 0.4931], ["N", 0.6667, 0.1667, 0.4931], ["N", 0.8333, 0.5, 0.4931], ["N", 0.0, 0.8333, 0.4931], ["N", 1.0, 0.3333, 0.4931], ["Ga", 0.1667, 0.6667, 0.4497], ["Ga", 0.3333, 1.0, 0.4497], ["Ga", 0.1667, 0.1667, 0.4497], ["Ga", 0.3333, 0.5, 0.4497], ["Ga", 0.5, 0.8333, 0.4497], ["Ga", 0.5, 0.3333, 0.4497], ["Ga", 0.6667, 0.6667, 0.4497], ["Ga", 0.8333, 1.0, 0.4497], ["Ga", 0.6667, 0.1667, 0.4497], ["Ga", 0.8333, 0.5, 0.4497], ["Ga", 0.0, 0.8333, 0.4497], ["Ga", 1.0, 0.3333, 0.4497], ["N", 0.0, 0.5, 0.4355], ["N", 0.1667, 0.8333, 0.4355], ["N", 0.0, 0.0, 0.4355], ["N", 0.1667, 0.3333, 0.4355], ["N", 0.3333, 0.6667, 0.4355], ["N", 0.3333, 0.1667, 0.4355], ["N", 0.5, 0.5, 0.4355], ["N", 0.6667, 0.8333, 0.4355], ["N", 0.5, 0.0, 0.4355], ["N", 0.6667, 0.3333, 0.4355], ["N", 0.8333, 0.6667, 0.4355], ["N", 0.8333, 0.1667, 0.4355], ["Ga", 0.0, 0.5, 0.3921], ["Ga", 0.1667, 0.8333, 0.3921], ["Ga", 0.0, 0.0, 0.3921], ["Ga", 0.1667, 0.3333, 0.3921], ["Ga", 0.3333, 0.6667, 0.3921], ["Ga", 0.3333, 0.1667, 0.3921], ["Ga", 0.5, 0.5, 0.3921], ["Ga", 0.6667, 0.8333, 0.3921], ["Ga", 0.5, 0.0, 0.3921], ["Ga", 0.6667, 0.3333, 0.3921], ["Ga", 0.8333, 0.6667, 0.3921], ["Ga", 0.8333, 0.1667, 0.3921], ["N", 0.1667, 0.6667, 0.3779], ["N", 0.3333, 1.0, 0.3779], ["N", 0.1667, 0.1667, 0.3779], ["N", 0.3333, 0.5, 0.3779], ["N", 0.5, 0.8333, 0.3779], ["N", 0.5, 0.3333, 0.3779], ["N", 0.6667, 0.6667, 0.3779], ["N", 0.8333, 1.0, 0.3779], ["N", 0.6667, 0.1667, 0.3779], ["N", 0.8333, 0.5, 0.3779], ["N", 0.0, 0.8333, 0.3779], ["N", 1.0, 0.3333, 0.3779], ["H", 0.3333, 1.0, 0.3552], ["H", 0.1667, 0.1667, 0.3552], ["H", 0.3333, 0.5, 0.3552], ["H", 0.5, 0.8333, 0.3552], ["H", 0.6667, 0.6667, 0.3552], ["H", 0.6667, 0.1667, 0.3552], ["H", 0.8333, 0.5, 0.3552], ["H", 0.0, 0.8333, 0.3552], ["H", 1.0, 0.3333, 0.3552], ["Ga", 0.0018, 0.4997, 0.0011], ["Ga", 0.1682, 0.8332, 0.001], ["Ga", 0.0068, 0.0099, 0.003], ["Ga", 0.1734, 0.339, 0.999], ["Ga", 0.3329, 0.6682, 0.0011], ["Ga", 0.339, 0.1704, 0.0001], ["Ga", 0.5049, 0.5024, 0.0011], ["Ga", 0.6738, 0.8421, 0.0007], ["Ga", 0.5023, 0.999, 0.9959], ["Ga", 0.67, 0.3363, 0.9995], ["Ga", 0.8398, 0.6759, 0.9991], ["Ga", 0.8371, 0.1686, 0.9983], ["N", 0.1665, 0.6672, 0.0151], ["N", 0.3382, 0.0015, 0.0129], ["N", 0.177, 0.1753, 0.0148], ["N", 0.3385, 0.5039, 0.0144], ["N", 0.501, 0.8361, 0.0134], ["N", 0.5049, 0.3359, 0.0144], ["N", 0.6705, 0.6719, 0.0137], ["N", 0.8398, 0.0083, 0.0158], ["N", 0.6678, 0.1661, 0.0121], ["N", 0.8357, 0.5049, 0.0135], ["N", 0.0063, 0.8405, 0.0148], ["N", 0.0036, 0.3339, 0.0141], ["Ga", 0.1664, 0.6665, 0.058], ["Ga", 0.3348, 0.0003, 0.0569], ["Ga", 0.1686, 0.1686, 0.0578], ["Ga", 0.3335, 0.5, 0.0576], ["Ga", 0.5001, 0.8344, 0.057], ["Ga", 0.5007, 0.3335, 0.0577], ["Ga", 0.6674, 0.6677, 0.0573], ["Ga", 0.8341, 0.0018, 0.0582], ["Ga", 0.6666, 0.1658, 0.0564], ["Ga", 0.8334, 0.5008, 0.0572], ["Ga", 0.0006, 0.8339, 0.0578], ["Ga", 0.0003, 0.3326, 0.0572], ["N", 0.0, 0.5, 0.0718], ["N", 0.1667, 0.8333, 0.0718], ["N", 0.0, 0.0, 0.0718], ["N", 0.1667, 0.3333, 0.0718], ["N", 0.3333, 0.6667, 0.0718], ["N", 0.3333, 0.1667, 0.0718], ["N", 0.5, 0.5, 0.0718], ["N", 0.6667, 0.8333, 0.0718], ["N", 0.5, 0.0, 0.0718], ["N", 0.6667, 0.3333, 0.0718], ["N", 0.8333, 0.6667, 0.0718], ["N", 0.8333, 0.1667, 0.0718], ["Ga", 0.0, 0.5, 0.1153], ["Ga", 0.1667, 0.8333, 0.1153], ["Ga", 0.0, 0.0, 0.1153], ["Ga", 0.1667, 0.3333, 0.1153], ["Ga", 0.3333, 0.6667, 0.1153], ["Ga", 0.3333, 0.1667, 0.1153], ["Ga", 0.5, 0.5, 0.1153], ["Ga", 0.6667, 0.8333, 0.1153], ["Ga", 0.5, 0.0, 0.1153], ["Ga", 0.6667, 0.3333, 0.1153], ["Ga", 0.8333, 0.6667, 0.1153], ["Ga", 0.8333, 0.1667, 0.1153], ["N", 0.1667, 0.6667, 0.1295], ["N", 0.3333, 1.0, 0.1295], ["N", 0.1667, 0.1667, 0.1295], ["N", 0.3333, 0.5, 0.1295], ["N", 0.5, 0.8333, 0.1295], ["N", 0.5, 0.3333, 0.1295], ["N", 0.6667, 0.6667, 0.1295], ["N", 0.8333, 1.0, 0.1295], ["N", 0.6667, 0.1667, 0.1295], ["N", 0.8333, 0.5, 0.1295], ["N", 0.0, 0.8333, 0.1295], ["N", 1.0, 0.3333, 0.1295], ["Ga", 0.1667, 0.6667, 0.1729], ["Ga", 0.3333, 1.0, 0.1729], ["Ga", 0.1667, 0.1667, 0.1729], ["Ga", 0.3333, 0.5, 0.1729], ["Ga", 0.5, 0.8333, 0.1729], ["Ga", 0.5, 0.3333, 0.1729], ["Ga", 0.6667, 0.6667, 0.1729], ["Ga", 0.8333, 1.0, 0.1729], ["Ga", 0.6667, 0.1667, 0.1729], ["Ga", 0.8333, 0.5, 0.1729], ["Ga", 0.0, 0.8333, 0.1729], ["Ga", 1.0, 0.3333, 0.1729], ["N", 0.0, 0.5, 0.1871], ["N", 0.1667, 0.8333, 0.1871], ["N", 0.0, 0.0, 0.1871], ["N", 0.1667, 0.3333, 0.1871], ["N", 0.3333, 0.6667, 0.1871], ["N", 0.3333, 0.1667, 0.1871], ["N", 0.5, 0.5, 0.1871], ["N", 0.6667, 0.8333, 0.1871], ["N", 0.5, 0.0, 0.1871], ["N", 0.6667, 0.3333, 0.1871], ["N", 0.8333, 0.6667, 0.1871], ["N", 0.8333, 0.1667, 0.1871], ["Ga", 0.0, 0.5, 0.2305], ["Ga", 0.1667, 0.8333, 0.2305], ["Ga", 0.0, 0.0, 0.2305], ["Ga", 0.1667, 0.3333, 0.2305], ["Ga", 0.3333, 0.6667, 0.2305], ["Ga", 0.3333, 0.1667, 0.2305], ["Ga", 0.5, 0.5, 0.2305], ["Ga", 0.6667, 0.8333, 0.2305], ["Ga", 0.5, 0.0, 0.2305], ["Ga", 0.6667, 0.3333, 0.2305], ["Ga", 0.8333, 0.6667, 0.2305], ["Ga", 0.8333, 0.1667, 0.2305], ["N", 0.1667, 0.6667, 0.2447], ["N", 0.3333, 1.0, 0.2447], ["N", 0.1667, 0.1667, 0.2447], ["N", 0.3333, 0.5, 0.2447], ["N", 0.5, 0.8333, 0.2447], ["N", 0.5, 0.3333, 0.2447], ["N", 0.6667, 0.6667, 0.2447], ["N", 0.8333, 1.0, 0.2447], ["N", 0.6667, 0.1667, 0.2447], ["N", 0.8333, 0.5, 0.2447], ["N", 0.0, 0.8333, 0.2447], ["N", 1.0, 0.3333, 0.2447], ["H", 0.3333, 1.0, 0.2674], ["H", 0.1667, 0.1667, 0.2674], ["H", 0.3333, 0.5, 0.2674], ["H", 0.5, 0.8333, 0.2674], ["H", 0.6667, 0.6667, 0.2674], ["H", 0.6667, 0.1667, 0.2674], ["H", 0.8333, 0.5, 0.2674], ["H", 0.0, 0.8333, 0.2674], ["H", 1.0, 0.3333, 0.2674], ["Sn", 0.2084, 0.7741, 0.8621], ["O", 0.0207, 0.9942, 0.8581], ["O", 0.6926, 0.4063, 0.9042], ["O", 0.1404, 0.3041, 0.6649], ["Hf", 0.5755, 0.884, 0.7471], ["Sn", 0.8414, 0.4922, 0.6928], ["O", 0.6916, 0.6284, 0.8651], ["O", 0.0219, 0.044, 0.9626], ["Sn", 0.3283, 0.8416, 0.6897], ["O", 0.9464, 0.4538, 0.6637], ["O", 0.7056, 0.9065, 0.9632], ["O", 0.3397, 0.3566, 0.782], ["O", 0.1495, 0.1104, 0.7242], ["O", 0.6306, 0.315, 0.6631], ["Hf", 0.0248, 0.2027, 0.933], ["O", 0.542, 0.3248, 0.8474], ["O", 0.6946, 0.5444, 0.7036], ["O", 0.7347, 0.9122, 0.7756], ["O", 0.2165, 0.83, 0.7241], ["Hf", 0.8407, 0.3555, 0.9293], ["O", 0.3672, 0.171, 0.9587], ["O", 0.3052, 0.6444, 0.9606], ["O", 0.3483, 0.0407, 0.7647], ["O", 0.4512, 0.4458, 0.9013], ["O", 0.4881, 0.6635, 0.7744], ["O", 0.179, 0.5597, 0.7946], ["O", 0.7834, 0.0308, 0.8311], ["Hf", 0.827, 0.7962, 0.6896], ["O", 0.4816, 0.9923, 0.6616], ["Hf", 0.8307, 0.1208, 0.7915], ["Sn", 0.3215, 0.9909, 0.934], ["O", 0.4903, 0.9853, 0.9529], ["O", 0.8332, 0.3046, 0.8014], ["O", 0.4963, 0.4855, 0.9595], ["Sn", 0.5149, 0.3444, 0.9332], ["O", 0.5254, 0.0215, 0.7174], ["O", 0.9798, 0.976, 0.6656], ["Hf", 0.3971, 0.5639, 0.9314], ["O", 0.8478, 0.8126, 0.8234], ["O", 0.1105, 0.5565, 0.857], ["O", 0.2765, 0.28, 0.8493], ["O", 0.8108, 0.4259, 0.8507], ["O", 0.6518, 0.3968, 0.7649], ["Sn", 0.6843, 0.7327, 0.7959], ["Hf", 0.2063, 0.106, 0.8767], ["Hf", 0.4947, 0.6686, 0.6911], ["O", 0.5942, 0.5183, 0.81], ["O", 0.4118, 0.754, 0.7184], ["Hf", 0.5645, 0.1896, 0.7497], ["O", 0.4591, 0.2765, 0.7269], ["O", 0.3526, 0.6898, 0.6642], ["O", 0.9626, 0.5628, 0.9106], ["O", 0.1476, 0.9875, 0.9159], ["O", 0.7948, 0.1309, 0.6638], ["O", 0.1994, 0.8162, 0.8155], ["Hf", 0.8092, 0.8621, 0.8672], ["O", 0.8537, 0.2019, 0.9565], ["Sn", 0.5822, 0.926, 0.8421], ["Sn", 0.146, 0.1491, 0.6827], ["Sn", 0.5049, 0.3774, 0.6886], ["O", 0.6647, 0.9127, 0.8807], ["Sn", 0.1515, 0.6433, 0.934], ["O", 0.0276, 0.8388, 0.7753], ["O", 0.8923, 0.566, 0.7975], ["O", 0.9769, 0.3213, 0.905], ["O", 0.7143, 0.65, 0.7597], ["O", 0.5521, 0.1892, 0.7963], ["O", 0.5795, 0.7427, 0.8314], ["O", 0.6643, 0.7877, 0.6622], ["O", 0.86, 0.6714, 0.6624], ["Sn", 0.1593, 0.9513, 0.7416], ["Hf", 0.3724, 0.019, 0.8096], ["O", 0.5397, 0.0778, 0.8467], ["Sn", 0.0483, 0.871, 0.8202], ["Hf", 0.5048, 0.4622, 0.7573], ["Sn", 0.8432, 0.5866, 0.8795], ["O", 0.8696, 0.769, 0.8991], ["O", 0.1761, 0.8225, 0.9593], ["Hf", 0.1592, 0.4013, 0.8715], ["O", 0.721, 0.295, 0.7148], ["O", 0.2348, 0.543, 0.907], ["Hf", 0.4972, 0.4833, 0.8524], ["O", 0.954, 0.5564, 0.7292], ["O", 0.262, 0.8123, 0.9063], ["O", 0.6724, 0.3431, 0.9581], ["O", 0.529, 0.7503, 0.9222], ["O", 0.4277, 0.168, 0.9036], ["O", 0.8716, 0.9972, 0.914], ["O", 0.3818, 0.778, 0.8502], ["Sn", 0.1811, 0.2453, 0.8081], ["O", 0.8575, 0.7104, 0.9595], ["O", 0.4694, 0.888, 0.7978], ["Sn", 0.8929, 0.6493, 0.7563], ["Sn", 0.9477, 0.879, 0.9354], ["O", 0.1812, 0.3426, 0.9581], ["Hf", 0.6893, 0.3865, 0.8096], ["Sn", 0.6068, 0.23, 0.8762], ["O", 0.6861, 0.0952, 0.7594], ["Sn", 0.369, 0.6692, 0.8101], ["O", 0.6674, 0.8126, 0.7169], ["O", 0.9508, 0.8128, 0.7223], ["O", 0.1846, 0.8442, 0.6639], ["O", 0.0002, 0.4925, 0.96], ["O", 0.4822, 0.5043, 0.661], ["O", 0.0088, 0.7317, 0.8555], ["Hf", 0.0062, 0.4774, 0.8177], ["O", 0.4429, 0.4998, 0.7174], ["O", 0.3355, 0.1961, 0.6658], ["O", 0.6875, 0.1616, 0.9075], ["O", 0.0185, 0.161, 0.7819], ["Hf", 0.6558, 0.957, 0.9261], ["O", 0.3395, 0.5229, 0.8436], ["O", 0.155, 0.2409, 0.8987], ["Hf", 0.6504, 0.1487, 0.6831], ["O", 0.2019, 0.0686, 0.8092], ["O", 0.2775, 0.9876, 0.8577], ["O", 0.0604, 0.3198, 0.8321]]}, "definitions": "The barrier for holes is the channel's valence edge less the insulator's, and that for electrons is the insulator's conduction edge less the channel's. By our own rule, the glass's valence edge passes over one filled level for every 20 anions, which in oxides usually puts it 0.2 to 0.7 eV under the highest, and with nitrogen can put it further. Its conduction edge passes over up to as many empty levels that are spread over fewer than ten atoms.", "run_times": ["r²SCAN and HSE06 on the channel's crystal (4 atoms): 11 s on 16 vCPUs (Intel Xeon).", "melt, quench and vibrations of the glass with PET-MAD, 6 runs (102 atoms): 1,471 to 1,591 s each on 4 vCPUs (AMD EPYC).", "r²SCAN relaxation of the glass in the DFT code, 6 runs (102 atoms): 178 to 935 s each on 16 vCPUs (AMD EPYC, Intel Xeon).", "levels of the glass in the DFT code, once with HSE06 and twice with dielectric-dependent PBE0, 6 runs (102 atoms): 383 to 2,407 s each on 16 vCPUs (AMD EPYC, Intel Xeon).", "melt and quench of the insulator on the channel with PET-MAD, 10 runs (285 atoms): 1,257 to 2,180 s each on 16 vCPUs (AMD EPYC).", "r²SCAN relaxation of the stack in the DFT code, 10 runs (375 atoms): 506 to 1,375 s each on 16 vCPUs (AMD EPYC, Intel Xeon)."]}